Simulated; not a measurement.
{"material": "amorphous Zn₄₉Ga₃₄In₁₇ oxide", "family": "amorphous oxide semiconductors", "design": {"base": "Zn", "second": "Ga", "second_percent": 34, "third": "In", "third_percent": 17, "fourth": null, "fourth_percent": 0}, "nominal_atomic_percent": {"Ga": 15.08, "In": 7.54, "O": 55.65, "Zn": 21.73}, "method": "One cell of this glass, which learned potentials quenched from the melt and DFT then relaxed. One cell's values scatter about the glass's. Springs kept the hot anions from pairing. So fast a quench leaves more disorder than a real glass has, and the composition may really crystallise or unmix. VASP then calculated the cells in r²SCAN+rVV10 at one k-point, without spin. A cell counts as relaxed if no force is over 0.15 eV/Å. A learned potential proposes how the ions follow a strain or a field, and directions in which it slides are pinned. That can leave one cell's modulus a fifth too high. The moduli are Voigt's averages, an upper bound. Neighbours are counted within 1.32 times the cation's usual distance to its three nearest anions, and their means are over the cations. The mean bond length averages each kind of bond's median. The formation energy is from the elements' crystals and molecules, whose runs had their own cutoff and k-meshes, with no correction. The electrons' responses are plain r²SCAN's. ε∞ is from our DFT code, by perturbation theory on a 3×3×3 mesh, with the cells as VASP had relaxed them. The ions' part of κ is VASP's, with Born charges from a finite field at one k-point. The spectrum is VASP's, of independent electrons on a 3×3×3 mesh, with the empty bands raised by HSE06's shift. Tauc's line is fitted where α is 30,000 to 200,000 per cm, and no gap is given where it ends well below the cells' lowest transitions. The index is at 633 nm, from our DFT code's ε∞, with that spectrum's dispersion.", "check_against_measurements": {"summary": "Against measurements on dense films and bulk glasses of oxides and oxynitrides, this method's mean error, and its root-mean-square error in a change, were: density 1% low and 5% (45 cases); Young's modulus 18% low and 21% (29 cases); index 1% high and 3% (34 cases); dielectric constant κ 3% low and 37% (76 cases); Tauc gap 13% low and 23% (31 cases, and 1 with no value). Over amorphous materials of all sorts, they were 1% high and 2% for 50 bond lengths, and 1% high and 13% for 53 coordination numbers. No formation energy or thermal conductivity was compared. Those cases had ε∞ from VASP's finite field at one k-point, so the index and κ with our DFT code's ε∞ haven't been compared with measurements.", "properties": {"density": {"bar": "met", "least_change_taken_as_resolved": "12%"}, "Young's modulus": {"bar": "missed, with an error in a change of 21% (23% among films), against a bar of 11% and 64% for predicting no change", "least_change_taken_as_resolved": "26%"}, "refractive index": {"bar": "missed, with an error in a change of 4.1% among films, against a bar of 3.5% and 19% for predicting no change", "least_change_taken_as_resolved": "7%"}, "dielectric constant κ": {"bar": "missed, with an error in a change of 37% (45% among films), against a bar of 15% and 90% for predicting no change", "least_change_taken_as_resolved": "57%"}, "mean bond length": {"bar": "missed, with an error in a change of 2.7% among films, against a bar of 2% and 22% for predicting no change", "least_change_taken_as_resolved": "4%"}, "mean coordination number": {"bar": "missed, with an error in a change of 13% (15% among films), against a bar of 10% and 69% for predicting no change", "least_change_taken_as_resolved": "17%"}}}, "atoms_in_the_cell": {"Ga": 15, "In": 7, "O": 55, "Zn": 22}, "density_g_per_cm3": 5.708, "youngs_modulus_gpa": 102.265, "mean_coordination": 4.636, "mean_bond_length_angstrom": 1.996, "formation_energy_ev_per_atom": -1.753, "static_dielectric_constant": 12.86, "refractive_index": 2.056, "bulk_modulus_gpa": 100.046, "shear_modulus_gpa": 38.456, "electronic_dielectric_constant": 4.031, "hse06_gap_between_levels_at_gamma_ev": 2.734, "failures": [], "structure_from_the_learned_potential": {"cubic_cell_side_angstrom": 10.702, "positions_angstrom": {"Ga": [[0.491, 6.749, 2.35], [3.76, 6.929, 10.653], [0.489, 10.565, 8.874], [8.614, 8.168, 6.579], [9.49, 5.261, 7.625], [2.807, 4.28, 1.338], [5.911, 4.877, 0.349], [7.969, 2.733, 1.761], [4.427, 9.648, 0.686], [10.427, 4.91, 0.23], [3.956, 1.573, 6.002], [7.935, 3.409, 4.948], [10.473, 5.739, 4.948], [1.812, 3.86, 6.341], [3.685, 3.75, 8.989]], "In": [[0.161, 2.345, 3.903], [5.735, 1.513, 10.634], [1.7, 6.16, 8.496], [4.26, 6.734, 6.685], [7.902, 9.648, 1.318], [3.775, 9.651, 8.226], [3.163, 8.905, 3.323]], "O": [[7.609, 2.052, 6.099], [3.797, 5.709, 8.945], [1.926, 10.548, 7.755], [5.403, 8.36, 7.419], [6.619, 6.168, 9.966], [7.338, 7.849, 5.191], [3.456, 10.694, 1.997], [10.4, 0.726, 5.14], [8.391, 3.959, 8.309], [1.997, 7.229, 10.32], [4.543, 8.462, 9.882], [4.869, 0.203, 6.846], [4.602, 2.809, 7.393], [4.239, 7.133, 4.446], [1.14, 5.123, 1.459], [5.218, 9.622, 4.054], [7.34, 4.5, 1.439], [7.963, 9.855, 6.921], [6.064, 2.287, 1.909], [10.594, 8.871, 9.289], [2.496, 7.751, 7.201], [1.17, 8.48, 2.103], [3.31, 4.903, 5.871], [8.792, 4.957, 5.696], [0.989, 0.239, 10.614], [6.011, 10.442, 1.205], [9.295, 9.626, 2.81], [4.169, 8.041, 1.668], [10.061, 7.849, 5.503], [8.535, 6.913, 7.908], [7.124, 1.279, 9.101], [0.633, 4.018, 4.869], [0.836, 1.215, 2.389], [8.442, 1.095, 0.923], [7.829, 8.877, 10.03], [9.617, 6.246, 3.323], [9.768, 6.62, 0.784], [4.053, 0.335, 10.026], [0.446, 5.614, 6.761], [5.955, 5.5, 6.872], [1.371, 6.6, 4.102], [1.987, 3.883, 8.181], [9.736, 0.891, 8.371], [2.928, 3.008, 0.031], [5.487, 3.533, 9.807], [9.673, 3.237, 0.362], [10.512, 5.569, 9.24], [4.267, 5.448, 0.97], [4.922, 1.904, 4.503], [3.308, 3.989, 3.05], [2.221, 2.062, 5.781], [6.379, 4.337, 4.435], [8.829, 2.884, 3.414], [7.281, 7.764, 2.298], [1.761, 9.626, 4.649]], "Zn": [[5.108, 3.384, 3.214], [6.336, 7.878, 9.129], [5.668, 7.818, 3.259], [1.292, 8.006, 5.691], [9.0, 0.763, 6.384], [0.381, 10.112, 3.227], [5.072, 4.014, 5.916], [6.261, 1.683, 7.441], [5.174, 0.586, 3.033], [10.359, 1.331, 0.864], [9.304, 7.466, 9.705], [1.361, 0.309, 5.992], [8.85, 2.43, 9.341], [8.183, 10.333, 8.854], [7.082, 5.99, 5.362], [2.558, 1.154, 0.653], [5.993, 9.459, 5.852], [6.756, 4.912, 8.495], [8.788, 8.094, 3.801], [3.046, 5.61, 4.043], [0.985, 8.776, 0.211], [8.193, 6.145, 1.856]]}}, "structure_relaxed_by_dft": {"cubic_cell_side_angstrom": 10.663, "positions_angstrom": {"Ga": [[0.492, 6.75, 2.332], [3.762, 6.888, 10.644], [0.488, 10.508, 8.809], [8.571, 8.148, 6.557], [9.44, 5.238, 7.596], [2.786, 4.244, 1.345], [5.9, 4.844, 0.364], [7.967, 2.705, 1.751], [4.408, 9.599, 0.687], [10.373, 4.89, 0.241], [3.896, 1.563, 5.994], [7.931, 3.414, 4.906], [10.436, 5.766, 4.937], [1.771, 3.886, 6.34], [3.659, 3.712, 8.952]], "In": [[0.248, 2.363, 3.87], [5.693, 1.494, 10.589], [1.684, 6.168, 8.498], [4.252, 6.691, 6.68], [7.877, 9.601, 1.294], [3.769, 9.595, 8.195], [3.151, 8.869, 3.323]], "O": [[7.569, 2.063, 6.061], [3.783, 5.677, 8.928], [1.95, 10.547, 7.72], [5.408, 8.314, 7.387], [6.619, 6.127, 9.939], [7.311, 7.828, 5.15], [3.458, 10.652, 2.016], [10.361, 0.727, 5.061], [8.358, 3.921, 8.274], [1.985, 7.179, 10.337], [4.54, 8.406, 9.844], [4.831, 0.19, 6.813], [4.548, 2.787, 7.383], [4.233, 7.104, 4.449], [1.12, 5.083, 1.481], [5.198, 9.606, 4.039], [7.326, 4.469, 1.455], [7.906, 9.843, 6.866], [6.04, 2.259, 1.911], [10.618, 8.772, 9.159], [2.513, 7.753, 7.217], [1.165, 8.487, 2.102], [3.298, 4.889, 5.866], [8.763, 4.963, 5.683], [0.966, 0.192, 10.569], [5.997, 10.394, 1.178], [9.242, 9.639, 2.805], [4.147, 7.987, 1.677], [10.04, 7.854, 5.496], [8.47, 6.885, 7.878], [7.078, 1.268, 9.057], [0.617, 4.046, 4.848], [0.883, 1.227, 2.341], [8.404, 1.064, 0.883], [7.83, 8.844, 9.974], [9.573, 6.256, 3.317], [9.743, 6.622, 0.795], [4.016, 0.314, 9.983], [0.461, 5.631, 6.751], [5.928, 5.439, 6.833], [1.38, 6.615, 4.087], [1.943, 3.871, 8.183], [9.701, 0.886, 8.307], [2.927, 2.965, 0.041], [5.478, 3.507, 9.776], [9.627, 3.209, 0.37], [10.45, 5.559, 9.214], [4.259, 5.4, 1.006], [4.917, 1.951, 4.532], [3.269, 3.938, 3.066], [2.168, 2.083, 5.726], [6.38, 4.35, 4.368], [8.85, 2.858, 3.392], [7.248, 7.743, 2.269], [1.776, 9.608, 4.651]], "Zn": [[5.094, 3.395, 3.181], [6.339, 7.826, 9.082], [5.663, 7.786, 3.27], [1.311, 7.999, 5.708], [8.964, 0.777, 6.322], [0.375, 10.088, 3.234], [5.054, 3.959, 5.851], [6.223, 1.669, 7.392], [5.191, 0.61, 3.032], [10.314, 1.301, 0.854], [9.283, 7.431, 9.66], [1.326, 0.317, 5.978], [8.803, 2.401, 9.312], [8.131, 10.305, 8.797], [7.036, 5.976, 5.328], [2.511, 1.134, 0.711], [5.983, 9.44, 5.827], [6.7, 4.841, 8.462], [8.758, 8.093, 3.782], [3.024, 5.582, 4.034], [0.986, 8.757, 0.199], [8.16, 6.12, 1.864]]}}, "run_times": ["r²SCAN response to a field in our DFT code, 4 runs (97 to 104 atoms): 26 to 30 s each on one H100."]}